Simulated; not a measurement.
{"formula": "LaTeBr", "space_group": "Pnma", "property": "relaxed structure and formation energy", "method": {"name": "r²SCAN+rVV10", "program": "dft"}, "notes": ["A learned potential took the relaxation's first steps, and DFT finished it. No distortion of lower symmetry was looked for, except any that an order of spins or orbitals brings, so the crystal may be unstable against one.", "The values with spin–orbit coupling rest on a further run, with no atom moved. All the others leave it out.", "The hull is built from a list of measured and predicted phases of these elements, in the same method. Most of those were relaxed by a learned potential and then loosely by DFT, which in a few left the potential's cell as it was.", "With spin–orbit coupling a gap in r²SCAN+rVV10 is usually too narrow, so it needn't be nearer the real one than the gap without."], "caution": "Some of these results are doubtful; see the notes after them.", "values": {"formation_energy_eV_per_atom": -2.082, "energy_above_hull_meV_per_atom": 0, "cohesive_energy_eV_per_atom": 4.82, "band_gap_eV": 1.01, "gap_is_direct": true, "least_direct_gap_eV": 1.01, "density_g_per_cm3": 6.34, "volume_Å3_per_atom": 30.25, "magnetic_order": "none", "formation_energy_with_spin_orbit_eV_per_atom": -2.076, "band_gap_with_spin_orbit_eV": 0.82, "least_direct_gap_with_spin_orbit_eV": 0.82, "dimensions_of_bonding": 3, "is_polar": false, "nearest_neighbours_Å": {"La–Br": 3.11, "La–Te": 3.32}, "neighbours": {"La": "4 Br (3 at 3.11 and 1 at 3.22 Å) and 5 Te (2 at 3.32, 1 at 3.41 and 2 at 3.44 Å)", "Te": "5 La (2 at 3.32, 1 at 3.41 and 2 at 3.44 Å)", "Br": "4 La (3 at 3.11 and 1 at 3.22 Å)"}, "lowest_mixture_of_other_formulas": [{"formula": "La3Te4Br", "space_group": "Pnma", "share_of_atoms": 0.667, "formation_energy_eV_per_atom": -1.966, "structure_is_from": "the Materials Project"}, {"formula": "LaBr3", "space_group": "P6_3/m", "share_of_atoms": 0.333, "formation_energy_eV_per_atom": -2.301, "structure_is_from": "the Materials Project"}], "energy_above_that_mixture_meV_per_atom": -4}, "structure": {"cell": {"a": 8.146, "b": 4.596, "c": 9.696}, "sites": [["La", "4c", 0.2492, 0.25, 0.1346], ["Te", "4c", 0.4602, 0.25, 0.8314], ["Br", "4c", 0.3636, 0.25, 0.4402]], "relaxed_in": "r²SCAN+rVV10", "before_relaxation": {"source": "a guess, made by putting other elements into another crystal's structure, and relaxing or resizing it with learned potentials", "space_group": "Pnma", "cell": {"a": 8.192, "b": 4.643, "c": 9.702}, "sites": [["La", "4c", 0.2483, 0.25, 0.1338], ["Te", "4c", 0.46, 0.25, 0.8321], ["Br", "4c", 0.3634, 0.25, 0.4389]]}}, "notes_on_the_results": {"notes": ["Through its 5 Te and 4 Br, La shares faces with 4 La, edges with 8 La, and corners with 4 La.", "The formation energy is relative to double hcp La, trigonal Te and solid Br₂.", "Another structure of this formula, one built by analogy with a form of LaTeCl, in space group P4/nmm, lies 27 meV per atom above the crystal.", "The relaxed crystal is itself among the listed phases, one built by analogy with a form of LaTeCl.", "No moments survive from a start with parallel spins.", "The band gap is direct, at Γ.", "At its size, the gap in r²SCAN+rVV10 is typically 20 to 40% too narrow, by our tests, and can be under half the real one."], "on_the_method": {"known_error": "On compounds with a large volume per atom in our tests, it missed measured formation enthalpies by 0.06 eV per atom and volumes by 1.7% on average. Its competing phases and elements may have used any of our builds. Put on one zero, their energies agreed within 0.13 meV per atom in nine of ten, but about one magnetic run in fifty ended in another state."}}, "run_times": {"relaxation_and_ground_state": ["The learned potential PET-MAD, first guess at the structure, which DFT may not use (12 atoms): 13 s on 4 vCPUs (AMD EPYC).", "r²SCAN+rVV10 single point, 3 runs (12 atoms): from 14 s (24 k-points) to 30 s (108 k-points) on 4 vCPUs (Intel Xeon), summing to 70 s.", "r²SCAN+rVV10 relaxation (12 atoms, 45 k-points, 5 steps): 6 s on 16 vCPUs (AMD EPYC).", "r²SCAN+rVV10 single point with band energies (12 atoms, 45 k-points, bands at 54 k-points): 14 s on 16 vCPUs (Intel Xeon).", "r²SCAN+rVV10 single point with band energies (12 atoms, 45 k-points, bands at 4 k-points): 15 s on 4 vCPUs (Intel Xeon).", "r²SCAN+rVV10+SOC single point with band energies, 2 runs (12 atoms, 24 k-points): 8 s (bands at 12 k-points) and 20 s (with a search for the band edges over many further k-points) on 16 vCPUs.", "Together these used 19 vCPU-minutes."]}}